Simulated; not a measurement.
{"formula": "MgGaON", "space_group": "Pca2_1", "property": "elastic stiffness", "method": {"name": "r²SCAN, from the stresses under strains of about 1% with the atoms relaxed, at 0 K", "program": "dft", "known_error": "In our tests of r²SCAN on semiconductors and insulators without moments, the bulk modulus was typically 6% from the measured one (167 crystals), and the shear modulus 4%, mostly too high (57)."}, "notes": ["The constants are the independent ones, in Voigt's notation, with x along a and y in the plane of a and b.", "The first three moduli are a polycrystal's, as Hill's means of Reuss's and Voigt's bounds, and they give the sound speeds and the Debye temperature. The hydrostatic bulk modulus is a single crystal's, in the limit of zero pressure. The minimum conductivity is Cahill's estimate of what vibrations alone would carry in the same solid fully disordered, at high temperature, and isn't the crystal's.", "An elastically stable crystal can still have unstable vibrations.", "The remaining notes are on the crystal's structure and ground state.", "The gap in r²SCAN is typically 20 to 30% too narrow, by our tests."], "values": {"bulk_modulus_GPa": 154, "shear_modulus_GPa": 73.7, "young_modulus_GPa": 191, "poisson_ratio": 0.29, "elastically_stable": true, "elastic_constants_GPa": {"C11": 267, "C12": 110, "C13": 95.6, "C22": 244, "C23": 91.9, "C33": 279, "C44": 63.3, "C55": 77.2, "C66": 66.7}, "density_g_per_cm3": 4.39, "hydrostatic_bulk_modulus_GPa": 154, "bulk_modulus_bounds_GPa": [154, 154], "shear_modulus_bounds_GPa": [73.1, 74.3], "universal_anisotropy_index": 0.09, "bulk_over_shear_modulus": 2.09, "young_moduli_along_x_y_z_GPa": [205, 188, 231], "linear_compressibilities_along_x_y_z_per_TPa": [2.01, 2.4, 2.11], "longitudinal_sound_speed_km_per_s": 7.57, "transverse_sound_speed_km_per_s": 4.1, "mean_sound_speed_km_per_s": 4.57, "debye_temperature_K": 599, "minimum_lattice_thermal_conductivity_W_per_m_K": 1.7}, "structure": {"cell": {"a": 5.605, "b": 6.443, "c": 5.193}, "sites": [["Mg", "4a", 0.0857, 0.1283, 0], ["Ga", "4a", 0.0879, 0.6137, 0.007], ["O", "4a", 0.0744, 0.131, 0.6138], ["N", "4a", 0.0921, 0.6186, 0.6375]], "relaxed_in": "r²SCAN", "starting_structure": "a calculated one from the Open Quantum Materials Database"}, "ground_state": {"method": "r²SCAN", "program": "dft", "energy_above_hull_meV_per_atom": 131, "magnetic_order": "none"}, "run_times": {"this_property": ["r²SCAN relaxation in a fixed cell for the elastic constants, 6 runs (16 atoms, 96 k-points, 5 steps): 17 to 25 s each on 16 vCPUs (AMD EPYC), summing to 2.0 min."]}}